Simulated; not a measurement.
{"formula": "LaAl2", "space_group": "Fd-3m", "property": "the elastic constants, and the bulk, shear and Young's moduli", "method": {"name": "small strains, starting from the crystal as relaxed in rev-vdW-DF2", "program": "VASP 6.6.1", "run_in": "rev-vdW-DF2", "as_run": ["VASP strained the relaxed crystal, in rev-vdW-DF2."], "in_general": "The cell is strained slightly along each independent direction, its atoms are relaxed, and the elastic constants are read from the stresses, in the ground state's own method and magnetic order. The moduli are Hill's means for a dense polycrystal at 0 K. They say how a perfect crystal gives at first, and nothing of when it yields or breaks. Our DFT code, VASP or ABINIT gives the forces and stresses, and our own scripts fit the constants to them. Outside our DFT code they also relax the atoms, and they correct VASP's stress for its cutoff."}, "notes": ["VASP strained the relaxed crystal, in rev-vdW-DF2."], "structure": {"origin_choice": 2, "cell": {"a": 8.104}, "sites": [["La", "8a", 0.125, 0.125, 0.125], ["Al", "16d", 0.5, 0.5, 0.5]], "relaxed_in": "rev-vdW-DF2", "starting_structure": "a calculated one from the Materials Project"}, "values": {"bulk_modulus_in_GPa": 69, "shear_modulus_in_GPa": 46, "Young's_modulus_in_GPa": 113}, "notes_on_the_results": {"notes": ["Elastic constants in GPa (atoms relaxed under strains of about 2%): C₁₁ = 142, C₁₂ = 33.0, C₄₄ = 41.1.", "A polycrystal, by Hill's mean: bulk modulus 69.4 GPa, shear modulus 46.0 GPa, Young's modulus 113 GPa, Poisson's ratio 0.23."]}, "run_times": {"this_calculation": ["The learned potential PET-OMat, finite-difference Hessian to precondition DFT's relaxation, 2 runs (6 atoms): 7 s each on 4 vCPUs (Intel Xeon).", "VASP, rev-vdW-DF2 relaxation in a fixed cell for the elastic constants, 2 runs (6 atoms, 12×12×12 k-mesh): 4.3 min (3 steps) and 4.8 min (2 steps) on 16 vCPUs.", "Together these used 2.4 vCPU-hours."]}}